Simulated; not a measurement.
{"formula": "PbMnSn2Cl8", "space_group": "P-1", "property": "altermagnetism and spin splitting", "method": {"name": "r²SCAN+U+rVV10 (U = 1.7 eV on Mn)", "program": "dft", "known_error": "Its classing of a given order agreed with a second analysis for all 137 antiferromagnets in our tests, so it is as sure as the calculated order and structure."}, "notes": ["These values belong to the calculated collinear order, which may well not be the real one, and another order would have others.", "The values leave out spin–orbit coupling.", "The remaining notes are on the crystal's structure and ground state.", "In our tests on five chlorides and bromides, the gap in r²SCAN with a U was up to 1.5 eV too narrow.", "With spin–orbit coupling a gap in r²SCAN+U+rVV10 is usually too narrow, so it needn't be nearer the real one than the gap without.", "r²SCAN+U+rVV10 can choose the wrong magnetic order, or give one to a crystal that really has none."], "caution": "The crystal's structure or ground state is in some doubt; see the notes after the results.", "values": {"is_altermagnet": false, "largest_spin_moment_within_a_sphere_μB": 4.49}, "structure": {"cell": {"a": 5.966, "b": 6.658, "c": 8.444, "alpha": 88.52, "beta": 92.37, "gamma": 89.07}, "sites": [["Pb", "1a", 0, 0, 0], ["Mn", "1b", 0, 0, 0.5], ["Sn", "2i", 0.5165, 0.48, 0.2652], ["Cl", "2i", 0.2087, 0.8161, 0.2861], ["Cl", "2i", 0.2733, 0.8978, 0.7337], ["Cl", "2i", 0.2242, 0.3137, 0.4513], ["Cl", "2i", 0.2592, 0.3585, 0.0291]], "relaxed_in": "r²SCAN+U+rVV10 (U = 1.7 eV on Mn)", "starting_structure": "a calculated one from the Alexandria database"}, "ground_state": {"method": "r²SCAN+U+rVV10", "program": "dft", "energy_above_hull_meV_per_atom": 62, "magnetic_order": "antiferromagnetic"}, "notes_on_the_results": {"notes": ["In the calculated order, spins are opposed in all of the Mn–Mn pairs at 5.97 Å and in all at 6.66 Å. The real crystal's pattern can be another.", "It isn't an altermagnet, since a translation takes one spin's atoms to the other's, which makes the two spins' bands the same at every k-point. None of the orders that were searched is one.", "The remaining notes are on the crystal's structure and ground state.", "The crystal's relaxation moved far from the starting structure."]}}